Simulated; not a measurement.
{"property": "energy of a planar fault", "host": "ZnS", "host_structure": "zinc-blende", "fault": "coherent twin boundary on (1 1 1)", "condition": "10×10²⁰ free electrons per cm³", "series": ["The coherent twin boundary on (1 1 1) in zinc-blende ZnS, by free carriers"], "definition": "The energy is the excess over the perfect crystal, for each unit of the fault's area. The twin is a rotated one, which keeps the crystal's polarity. The carriers have a uniform background of opposite charge in place of dopants, in the neutral crystal's lattice. The smearing weakens their binding, and a deep level can draw only on the carriers of this short cell.", "method": "r²SCAN, with plane waves and PAW, in a periodic cell of 44 atoms with no vacuum, and two boundaries in its 68 Å. The stacking defines the structure, so none was searched for. The atoms and the cell relaxed along the normal, keeping the threefold symmetry. The plane waves faded out smoothly about a cutoff of 360 eV, with Gaussian smearing of 0.1 eV, and energies are taken to zero width. It was relaxed on 13×13×1 k-points, and its energy is on 27×27×2. The DFT code's search for lower electronic states ran on each final structure, and included magnetic ones. HSE06, PBEsol and LDA repeated it as single points on r²SCAN's structures, at 300, 300 and 300 eV. The structures were scaled by 0.994 for PBEsol and 0.983 for LDA, which brings the pure host to that functional's own volume. HSE06 took the coarser mesh, and its energies add r²SCAN's change from that to the finer one. There is no spin–orbit coupling, and no vibration or temperature. Neighbours are listed out to 2.85 Å, or to 1.22 times the nearest one's distance if that is more.", "known_errors": "Against measured intrinsic, I2 and single Shockley faults in 20 semiconductors, the median error was 10% (6 mJ/m²) in r²SCAN, 11% in HSE06, 18% in PBEsol and 29% in LDA. r²SCAN missed by a factor of 1.7 to 4.6 in ZnO, where it was low, and in GaN, InN, BeO, ZnS and ZnSe, where it was high. Other stackings' energies weren't checked. Cells half as long again moved 14 faults' energies by 1.2 mJ/m² (0.5%) on average, and at most by 9 (2.5%). The effect of strain or of carriers hasn't been checked against measurements.", "fault_energy_mJ_per_m2": {"r2SCAN": 10.7, "HSE06": 7.1, "PBEsol": 10.4, "LDA": 12.1}, "agreement": "The methods agree on the sign. They span 5, or 50% of their mean size.", "at_the_fault_r2SCAN": {"energy_for_each_cell_of_the_plane_meV": 8.4, "area_of_that_cell_ang2": 12.58, "on_the_coarser_mesh_mJ_per_m2": 11.1, "expansion_along_the_normal_ang": 0.012, "layers_by_cubic_or_hexagonal_stacking": "ccccchcccccccccchccccc", "nearest_inequivalent_atoms": [{"element": "S", "height_ang": -5.06, "stacking": "cubic", "neighbours_ang": "4 Zn at 2.333", "bader_charge_e": -0.98}, {"element": "Zn", "height_ang": -4.29, "stacking": "cubic", "neighbours_ang": "4 S at 2.333", "bader_charge_e": 0.94}, {"element": "S", "height_ang": -1.95, "stacking": "cubic", "neighbours_ang": "4 Zn at 2.335", "bader_charge_e": -0.99}, {"element": "Zn", "height_ang": -1.17, "stacking": "hexagonal", "neighbours_ang": "4 S at 2.336", "bader_charge_e": 0.95}, {"element": "S", "height_ang": 1.17, "stacking": "hexagonal", "neighbours_ang": "4 Zn at 2.336", "bader_charge_e": -0.99}, {"element": "Zn", "height_ang": 1.95, "stacking": "cubic", "neighbours_ang": "4 S at 2.335", "bader_charge_e": 0.95}, {"element": "S", "height_ang": 4.28, "stacking": "cubic", "neighbours_ang": "4 Zn at 2.334", "bader_charge_e": -0.98}, {"element": "Zn", "height_ang": 5.06, "stacking": "cubic", "neighbours_ang": "4 S at 2.334", "bader_charge_e": 0.94}]}, "perfect_crystal_r2SCAN": {"space_group": "F-43m (216)", "unstrained_cell_to_which_the_indices_refer": {"a_ang": 5.39, "b_ang": 5.39, "c_ang": 5.39, "alpha": 90.0, "beta": 90.0, "gamma": 90.0}, "bulk_modulus_at_fixed_shape_and_sites_GPa": 79, "unstrained_gap_eV": 2.71, "atoms": [{"element": "S", "neighbours_ang": "4 Zn at 2.334", "bader_charge_e": -0.98}, {"element": "Zn", "neighbours_ang": "4 S at 2.334", "bader_charge_e": 0.94}]}, "structure_r2SCAN": {"space_group": "P6_3mc (186)", "cell_ang": [[3.812, 0.0, 0.0], [1.906, 3.301, 0.0], [0.0, 0.0, 68.49]], "atoms_ang": ["Zn 0.000 0.000 -0.011", "S 0.000 0.000 2.323", "Zn 3.812 2.201 3.101", "S 3.812 2.201 5.435", "Zn 1.906 1.100 6.213", "S 1.906 1.100 8.547", "Zn 0.000 0.000 9.325", "S 0.000 0.000 11.659", "Zn 3.812 2.201 12.435", "S 3.812 2.201 14.770", "Zn 1.906 1.100 15.552", "S 1.906 1.100 17.891", "Zn 3.812 2.201 18.672", "S 3.812 2.201 21.005", "Zn 0.000 0.000 21.784", "S 0.000 0.000 24.118", "Zn 1.906 1.100 24.896", "S 1.906 1.100 27.230", "Zn 3.812 2.201 28.009", "S 3.812 2.201 30.343", "Zn 0.000 0.000 31.121", "S 0.000 0.000 33.455", "Zn 1.906 1.100 34.233", "S 1.906 1.100 36.568", "Zn 3.812 2.201 37.345", "S 3.812 2.201 39.680", "Zn 0.000 0.000 40.458", "S 0.000 0.000 42.792", "Zn 1.906 1.100 43.569", "S 1.906 1.100 45.904", "Zn 3.812 2.201 46.680", "S 3.812 2.201 49.015", "Zn 0.000 0.000 49.797", "S 0.000 0.000 52.136", "Zn 3.812 2.201 52.917", "S 3.812 2.201 55.250", "Zn 1.906 1.100 56.029", "S 1.906 1.100 58.362", "Zn 0.000 0.000 59.141", "S 0.000 0.000 61.475", "Zn 3.812 2.201 62.254", "S 3.812 2.201 64.588", "Zn 1.906 1.100 65.366", "S 1.906 1.100 67.700"]}, "notes_on_the_results": {"doubts": ["In HSE06 the DFT code warned of excitonic_instability. That is a numerical caution on a cell with little or no gap, and not a finding."]}, "run_times": ["r²SCAN relaxation of the perfect crystal, in the DFT code (2 atoms): 7 s on 8 vCPUs (AMD EPYC).", "r²SCAN relaxation of a fault, with single points of it and of the perfect crystal, in the DFT code, in which at least one calculation stopped for want of memory (44 atoms): 1,567 s on 16 vCPUs (AMD EPYC 9755).", "HSE06 single points on r²SCAN's structures, in the DFT code (44 atoms): 781 s on 32 vCPUs (AMD EPYC).", "PBEsol search for the perfect crystal's volume, in the DFT code (2 atoms): 4 s on 8 vCPUs (AMD EPYC).", "PBEsol single points on r²SCAN's structures, in the DFT code (44 atoms): 274 s on 32 vCPUs (AMD EPYC).", "LDA search for the perfect crystal's volume, in the DFT code (2 atoms): 4 s on 8 vCPUs (AMD EPYC).", "LDA single points on r²SCAN's structures, in the DFT code (44 atoms): 509 s on 32 vCPUs (AMD EPYC 9755)."]}